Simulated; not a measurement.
{"formula": "BaMg2As2", "space_group": "P-3m1", "property": "point defect", "of": {"defect": "Li on Mg's site"}, "method": {"name": "r²SCAN+rVV10 supercell at one k-point, searched from several starting structures in PBEsol, corrected for its size, and set against HSE06's band edges", "program": "VASP 6.6.1, with our DFT code for the band edges and the permittivity, and pydefect 0.10.1 for the correction", "known_error": "Twenty-four acceptors' levels were 0.26 eV from measured ones on average, and mostly too deep, and localised holes were up to 0.8 eV too deep; formation energies were 0.5 eV off for Schottky and Frenkel pairs, nearly all in halides, and a like calculation of neutral oxygen vacancies was 0.8 eV off."}, "notes": ["Charges from +1 to −1 were calculated, in a supercell of 50 atoms whose images lie 10.9 Å apart. There, at one mean-value k-point, away from Γ, VASP relaxed nine defect structures with PBEsol, and then, with r²SCAN+rVV10, the best at each charge that the defect held. A relaxation stops, often at its first step in the second functional, once it is predicted to gain under 4 meV more in the first or 8 meV in the second, and that gain is counted. One that runs out of steps may have up to 50 meV left. The size correction (after Kumagai and Oba) uses a static permittivity of 13.5 to 15.6 by axis.", "Only the nearest neighbours are listed, so longer bonds may be left out.", "The remaining notes are on the crystal's structure and ground state.", "The gap in r²SCAN+rVV10 is typically 20 to 30% too narrow, by our tests."], "caution": "Some of these results are doubtful; see the notes after them.", "values": {"host_band_gap_eV": 1.67, "stable_charges": [0, -1], "further_charges_may_be_stable": true, "transition_levels": [{"charges": "0/-1", "above_valence_band_eV": 0.16, "below_conduction_band_eV": 1.51}], "formation_energy_with_fermi_level_at_valence_band_top_eV": {"0": 0.92, "-1": 1.08}, "formation_energy_with_fermi_level_in_mid_gap_eV": 0.25, "growth_for_these_energies": {"favours_the_defect": "most", "chemical_potentials_from_elements_at_0_K_eV": {"Li": -1.09, "Mg": -1.39}, "in_equilibrium_with": ["solid Li₂BaAs₂ from OQMD"]}, "unpaired_electrons": {"0": 1, "-1": 0}}, "structure": {"cell": {"a": 4.47, "c": 7.724}, "sites": [["Ba", "1a", 0, 0, 0], ["Mg", "2d", "1/3", "2/3", 0.3772], ["As", "2d", "1/3", "2/3", 0.7265]], "relaxed_in": "r²SCAN+rVV10", "starting_structure": "a calculated one from the Materials Project"}, "ground_state": {"method": "r²SCAN+rVV10", "program": "our DFT code", "energy_above_hull_meV_per_atom": 0, "magnetic_order": "none"}, "notes_on_the_results": {"notes": ["Aligned by the mean electrostatic potential, HSE06's valence-band top lies 0.21 eV below r²SCAN+rVV10's, and its conduction-band bottom 0.11 eV above r²SCAN+rVV10's, whose gap is 1.35 eV with the supercell's settings. Unless it is said below, a deep level stays put while those edges move, so its depth changes by that edge's shift.", "At the level (0/−1) the hole is localised on and around one As (one with 3 Ba, 1 Li and 3 Mg neighbours). Its energy is taken from the orbital that it empties, in the distorted cell with that orbital filled, since r²SCAN would spread it out, and moves with the valence-band top from r²SCAN to HSE06. In our tests holes that spread this far over their neighbours came out 0.2 to 0.3 eV too deep in a cell of the usual size. So this acceptor may really be shallow. It isn't known whether the defect can turn positive, since no starting structure put a second hole into the first one's distortion.", "At a charge of −1, it has 4 As at 2.72 to 2.75 Å and 3 Mg at 3.12 Å, where Mg had 4 As at 2.70 Å and 3 Mg at 3.20 Å. At a charge of 0 the defect has the localised hole. 37% of its orbital is on one As, with 17% on another As, 4.3 Å away. The first As's 3 bonds to Mg, of 2.67 Å, lengthen by 0.03 Å, its bond to Li, of 2.72 Å, lengthens by 0.22 Å, and its 3 bonds to Ba, of 3.29 to 3.34 Å, lengthen by between 0.01 and 0.08 Å.", "The following capture's numbers are only for information, and aren't settled, since the carrier is loosely trapped, and in GaN such a one's emission came out 0.8 eV too low. At a charge of 0 the defect can capture an electron from the conduction-band bottom, which frees 1.51 eV. The atoms then move, by 1.7 amu^½ Å in mass-weighted distance, and give 0.24 eV to phonons, so the emission peaks at 1.27 eV. Of that relaxation, 0.09 eV is the correction for the cell's size, mostly for the ions' polarisation beyond it. The motion and its forces are only those within the cell. By the forces that set off that motion, the phonons' mean energy is 28 meV, and so the Huang–Rhys factor is 8.4. That makes the band 0.19 eV wide at half its height in the cold, and 0.27 eV at 300 K. The two states' parabolas cross 1.7 eV up, which is the classical barrier to capture without light. Any error in HSE06's gap passes into these energies.", "With the Fermi level at the valence-band top, the formation energy is 1.94 eV at a charge of +1. By these runs that charge is never stable, and in a larger cell the defect may not keep it.", "With the Fermi level less than 0.59 eV below the conduction-band bottom its energy is below zero, so it would form until it had pushed the Fermi level back."]}, "run_times": {"this_property": ["Our DFT code, r²SCAN single point, 2 runs (5 atoms): 5 s (75 k-points) and 10 s (375 k-points) on 4 vCPUs (AMD EPYC).", "Our DFT code, r²SCAN single point with band energies, 4 runs (5 atoms): from 6 s (75 k-points, bands at 12 k-points) to 11 s (75 k-points, bands at 68 k-points) on 4 vCPUs (AMD EPYC), summing to 33 s.", "Our DFT code, HSE06 single point with band energies (5 atoms, 144 k-points, bands at 1 k-point): 24 s on 16 vCPUs (AMD EPYC).", "Our DFT code, r²SCAN DFPT Γ-point phonons, permittivity and Born charges with their ground state (5 atoms, 144 k-points, 320-point k-mesh for the density and further k-points of its own for the field's response): 25 s on 16 vCPUs (AMD EPYC).", "pydefect, finite-size charge corrections, 12 runs: 2 to 3 s each on 4 vCPUs, summing to 30 s.", "Its runs, timed or not, include those on the perfect crystal, and any on an element, but not those behind its hull of competing phases."]}}